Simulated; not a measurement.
{"defect": "interstitial H", "place": "1.8 Å into the amorphous Al₂O₃ from interface 1, the upper (001) face of Ge under Al₂O₃", "stack": "Al₂O₃ on Ge(001)", "series": ["interstitial H in a stack of Al₂O₃ on Ge(001), by its depth at interface 1, the upper (001) face of Ge under Al₂O₃"], "model": "The clean cell has 242 atoms and is 11.4 × 11.4 Å in the plane. It repeats 17 Å of Ge and 13 Å of amorphous Al₂O₃, with no vacuum. The cell is a periodic stack of 17 Å of Ge(001), at its own r²SCAN lattice in the plane, and 13 Å of amorphous Al₂O₃, of about 3.1 g/cm³. The channel's two faces have 25 Ge–O and 4 Ge–H bonds, and 2 Ge–Ge between their own atoms. The film has just enough oxygen to close every shell. The learned potentials NEP89 and PET-MAD melted the film and cooled it over about 140 ps, with restraints that kept the faces' chosen bonds, the layers and a small dipole, and kept it from crystallising. It was chosen from several such quenches for a clean gap and a weak field in the channel, in r²SCAN. r²SCAN made and undid 12 defects in it, to let it settle, and relaxed its atoms and its period. A real interface has many local structures, and this is only one model. ", "method": "Plane-wave PAW DFT in our DFT code, with waves that fade out about a cutoff of 510 eV and end at 561, the one k-point (¼, ¼, ¼) and 0.01 eV of Gaussian smearing. The meta-GGA r²SCAN and the screened hybrid HSE06 each relaxed all the atoms, at a fixed lattice. The learned potential PET-MAD, which knows no charge, relaxed 70 starts near this site and proposed 31 forms. Rough neutral single points, and then the relaxed states' orbitals, suggested which charges could be stable with the Fermi level between about -1.6 and 2.5 eV on HSE06's scale below. No charge past ±4 was tried, nor past ±2 in a cell that differs from the clean one only by an O atom or an added H. r²SCAN relaxed the likeliest forms, and some that were built by rule, with the charge +1, 0 or −1. In each charge that it held, it also relaxed any new form among the lowest two that another learned potential found from those forms and 32 or more distortions. That search had two rounds, whose starts and forms are counted together, repeats included. The second had more and other distortions, and handed up to twice as many forms to r²SCAN. HSE06 relaxed the lowest of them and further starts, with the charge +1 or −1. Each charge's lowest state was then solved again, in every functional, with a free spin and a search for lower electronic states. A charge counts only if it stays at the defect. Its periodic images are removed by this study's own solution of Komsa and Pasquarello's model, with a Gaussian charge and a fitted dipole between layers of calculated permittivity, lined up at the far atoms. As a check, HSE06 relaxed each state again in a cell of twice the area, without that search. A layer's band edges are calculated apart, in the same functional on a k-mesh, and lined up by the potential at its inner atoms. They are the bulk material's, and lack a thin layer's confinement, though a monolayer's are those of the lone sheet. A crystal's have r²SCAN's shift from spin–orbit coupling, which nothing else has, and a glass's lie in the tails of its bands. No energy has vibrations or temperature.", "known_errors": "Against 10 measured levels of dangling bonds at Si and SiC under SiO₂, HSE06 was 0.58 eV off on average (28% of the gap). That failed our check, as it did no better between like cases than predicting no change. On Si its +1/0 levels were on average 0.31 eV too low (28%), and its 0/−1 levels 0.13 eV too high (12%). On SiC those of a C adatom over a second-layer C, which may not be the measured centre, were 2.01 eV too high (62%). Against 46 measured levels of main-group defects in bulk crystals, placed in the middle of such stacks' channels, HSE06 gave a value for 43, and was 0.13 eV off on average (7% of the gap). That missed our marks, but beat predicting no change between like cases. Against 24 measured levels of transition metals placed likewise, HSE06 was 0.18 eV off on average (13% of the gap). That passed our check. Against 9 measured levels in insulators, which are less surely assigned, HSE06 gave a value for 7, and was 0.54 eV off on average (8% of the insulator's calculated gap), mostly too low. That missed our marks, but beat predicting no change between like cases. Against 36 measured valence offsets at insulators, HSE06 was 0.73 eV off on average (36% of their size), mostly too low. That missed our marks, but beat predicting no change between like cases. HSE06's isotropic hyperfine couplings were a median of 22% from 9 measured ones. That missed our marks, but beat predicting no change between like cases. This stack's HSE06 barrier for holes from Ge into amorphous Al₂O₃, as a mean over its interfaces, is 0.90 eV (28%) under one laboratory's measurement. A 4×4 k-mesh moved r²SCAN's formation energies of seven defects by up to 0.03 eV (about 1%) in a stack on Si that is 12 Å wide, and a Si vacancy's by 0.18 eV (about 5%) in one of 11 Å. The search for forms had one round unless the method says two, and it can miss a lower one, above all in a glass. After one round, a harder search put some charge over 0.1 eV lower in r²SCAN in 18 of 70 random defects, by 0.55 eV on average (19% of those formation energies) and up to 1.3. After two, a third round did so in 8 of 50 others, by 0.47 eV on average (23% of those formation energies) and up to 1.0. A state with fewer than two unpaired electrons had our DFT code's light search for lower electronic states, and its standard one lowered none of 180 such states. In 139 defects, VASP's r²SCAN levels on the same structures differed by 0.02 eV on average (0.8% of the first layer's HSE06 gap).", "notes": ["In HSE06's charge −1 the H is no atom or hydride, but still a proton on an anion, and each electron beyond charge +1 lies on the stack's own atoms beside it.", "The defect may have further levels in its own layer's wider gap, since a charge whose orbital lies in the bands of Ge can't be kept on it here."], "conventions": "Edges, levels and orbitals count from each functional's own valence edge of Ge, where that layer comes nearest to the defect. A formation energy has the Fermi level there, and exchanges atoms with H₂ molecules. Atoms keep their numbers in the clean stack. The near atoms' places count from the defect's centre, with z across the layers. Each is at its periodic image nearest that, so a bond may cross the cell's edge. An IAO charge is an atom's charge in our DFT code's intrinsic atomic orbitals. A distortion includes any shift of whole layers against each other, which so small a cell can exaggerate.", "band_edges_eV": {"HSE06": {"Ge": {"valence": 0.0, "conduction": 0.67}, "amorphous Al₂O₃": {"valence": -2.28, "conduction": 3.16}}, "HISS": {"Ge": {"valence": 0.0, "conduction": 0.93}, "amorphous Al₂O₃": {"valence": -2.7, "conduction": 3.81}}, "TASK": {"Ge": {"valence": 0.0, "conduction": 0.73}, "amorphous Al₂O₃": {"valence": -1.81, "conduction": 4.31}}, "r²SCAN": {"Ge": {"valence": 0.0, "conduction": 0.26}, "amorphous Al₂O₃": {"valence": -1.65, "conduction": 2.72}}, "G₀W₀ from HSE06, in the bulk crystal, on HSE06's scale, with no like correction to the defect's levels": {"known_error": "G₀W₀'s edges aren't shown to be better than the hybrids'.", "Ge": {"valence": -0.51, "conduction": 0.27}}}, "lowest held charges as the Fermi level rises through the gap of Ge": {"HSE06": ["+1", "−1"], "HISS": ["+1", "−1"], "TASK": ["+1", "−1"], "r²SCAN": ["+1"]}, "charge_transition_levels": [{"charges": "+1/−1", "eV": {"HSE06": 0.59, "HISS": 0.81, "TASK": 0.39, "r²SCAN": 0.34}, "against Ge": {"in the gap": ["HSE06", "HISS", "TASK"], "over the conduction edge": ["r²SCAN"]}, "in_HSE06": {"both_charges_can_be_the_lowest": true, "mass_weighted_distortion_angstrom_root_u": 17.2, "note": "The two charges differ in their bonds, so the distortion and any relaxation energy include that rebonding, which may have a barrier.", "from the edges of Ge, eV": {"over_valence": 0.59, "under_conduction": 0.07}, "from the edges of amorphous Al₂O₃, eV": {"over_valence": 2.87, "under_conduction": 2.57}, "eV in a cell of twice the area": 0.63}}], "charge_states": [{"charge": "+1", "formation_energy_eV": {"HSE06": -1.0, "HISS": -1.19, "r²SCAN": -0.66}, "in_HSE06": {"net_spin_moment_mu_B": 0, "atoms": [{"atom": "H243", "bonds_angstrom": {"O206": 0.983}, "iao_charge": 0.38}, {"atom": "Al144", "bonds_angstrom": {"O227": 1.742, "O202": 1.803, "O119": 1.824, "O225": 1.86}, "bond_angles_degrees": [85.8, 97.5, 100.2, 109.3, 118.2, 138.6], "iao_charge": 1.39, "iao_charge_in_the_clean_stack": 1.36}, {"atom": "O193", "bonds_angstrom": {"Al238": 1.788, "Al133": 1.841, "Al175": 1.896}, "bond_angles_degrees": [92.1, 94.3, 108.0], "iao_charge": -0.9, "iao_charge_in_the_clean_stack": -0.88}], "new_bonds_angstrom": {"Al133–O193": 1.84, "O206–H243": 0.98}, "broken_bonds_angstrom": {"Al144–O193": 3.0}, "largest_move_of_a_host_atom_angstrom": {"within 5 Å": 1.05, "beyond": 0.3}, "included_correction_for_periodic_images_eV": 0.06, "near_atoms_angstrom": {"H243": [0.0, 0.0, 0.0], "O206": [-0.86, -0.29, 0.38], "O103": [1.46, 0.11, -0.85], "Al133": [-0.78, -2.15, 0.32], "Al168": [-1.84, 1.14, 0.88], "O99": [-0.32, -1.94, -1.53], "Ge92": [0.84, -0.62, -2.32], "Al169": [2.84, 0.27, 0.18], "O193": [0.32, -2.22, 1.79], "O186": [-0.61, 1.8, 2.18], "O100": [-1.75, 2.3, -0.42], "Al179": [1.13, 1.56, 2.6], "O208": [2.51, 1.46, 1.44], "O227": [3.16, -1.21, 1.1], "O200": [-3.3, 0.26, 1.35], "O182": [-2.47, -2.66, 0.87], "Ge83": [-0.3, 1.22, -3.55], "O225": [1.62, 0.02, 3.48], "Al238": [-0.71, -2.42, 3.24], "Al144": [2.92, -1.13, 2.82], "Al175": [0.61, -4.09, 1.66], "O202": [3.62, -2.74, 3.23], "O119": [4.4, -0.43, 3.61]}}, "change of HSE06's formation energy in a cell of twice the area, eV": -0.04, "higher_forms_without_the_electronic_search": {"HSE06": [{"eV_higher": 0.07, "net_spin_moment_mu_B": 0, "new_bonds_angstrom": {"O206–H243": 1.0}}], "r²SCAN": [{"eV_higher": 0.09, "net_spin_moment_mu_B": 0, "new_bonds_angstrom": {"O227–H243": 0.99}, "broken_bonds_angstrom": {"Al156–O227": 2.79, "Al160–O234": 2.38}}, {"eV_higher": 0.34, "net_spin_moment_mu_B": 0, "new_bonds_angstrom": {"O206–H243": 0.97}}, {"eV_higher": 0.59, "net_spin_moment_mu_B": 0, "new_bonds_angstrom": {"O193–H243": 1.02}}, {"eV_higher": 0.68, "net_spin_moment_mu_B": 0, "new_bonds_angstrom": {"O107–Al168": 1.85, "Al122–O203": 2.18, "Al133–O193": 1.81, "O186–H243": 1.0, "O220–Al229": 2.05}, "broken_bonds_angstrom": {"Al123–O220": 2.65, "Al144–O193": 3.13, "Al168–O186": 3.26, "O203–Al222": 2.44}}]}}, {"charge": "−1", "formation_energy_eV": {"HSE06": 0.19, "HISS": 0.42, "r²SCAN": 0.03}, "in_HSE06": {"net_spin_moment_mu_B": 0, "atoms": [{"atom": "H243", "bonds_angstrom": {"O206": 1.018}, "iao_charge": 0.39}, {"atom": "Ge92", "bonds_angstrom": {"O103": 1.832, "Ge83": 2.462, "Ge84": 2.509}, "bond_angles_degrees": [101.6, 106.0, 107.6], "iao_charge": 0.3, "iao_charge_in_the_clean_stack": 0.91}, {"atom": "O99", "bonds_angstrom": {"Al133": 1.689, "Ge91": 1.755}, "bond_angles_degrees": [118.4], "iao_charge": -0.89, "iao_charge_in_the_clean_stack": -0.78}], "new_bonds_angstrom": {"O206–H243": 1.02}, "broken_bonds_angstrom": {"Ge92–O99": 4.08}, "largest_move_of_a_host_atom_angstrom": {"within 5 Å": 1.61, "beyond": 0.74}, "included_correction_for_periodic_images_eV": -0.11, "near_atoms_angstrom": {"H243": [0.2, -0.3, -0.07], "O206": [-0.61, -0.56, 0.49], "O103": [1.52, 0.15, -0.77], "Al168": [-1.63, 0.95, 0.82], "Al133": [-1.08, -2.26, 0.01], "O100": [-1.57, 2.11, -0.48], "O99": [-1.02, -2.05, -1.66], "O186": [-0.55, 1.74, 2.17], "Al169": [2.88, 0.24, 0.29], "Ge92": [1.97, 0.61, -2.48], "Al179": [1.19, 1.55, 2.62], "O208": [2.58, 1.47, 1.51], "O200": [-3.17, 0.19, 1.3], "O227": [3.17, -1.27, 1.13], "O193": [1.0, -2.35, 2.56], "Ge83": [-0.14, 1.26, -3.58], "O182": [-2.55, -2.74, 0.91], "Ge91": [-1.84, -3.21, -2.68], "Ge84": [2.54, -1.51, -3.71]}}, "change of HSE06's formation energy in a cell of twice the area, eV": 0.02, "higher_forms_without_the_electronic_search": {"r²SCAN": [{"eV_higher": 0.25, "net_spin_moment_mu_B": 0, "new_bonds_angstrom": {"O206–H243": 1.01}, "broken_bonds_angstrom": {"Ge92–O99": 2.85}}, {"eV_higher": 0.42, "net_spin_moment_mu_B": 0, "new_bonds_angstrom": {"O103–H243": 1.07}, "broken_bonds_angstrom": {"Ge92–O99": 2.8}}, {"eV_higher": 0.5, "net_spin_moment_mu_B": 0, "new_bonds_angstrom": {"Ge92–H243": 1.52}, "broken_bonds_angstrom": {"Ge92–O99": 3.32}}, {"eV_higher": 2.1, "net_spin_moment_mu_B": 0, "new_bonds_angstrom": {"Al133–H243": 1.6, "Al175–H243": 1.7}, "broken_bonds_angstrom": {"Al133–O198": 2.48, "O146–Al175": 3.05, "O203–Al222": 2.56}}, {"eV_higher": 2.41, "net_spin_moment_mu_B": 0, "new_bonds_angstrom": {"Al169–H243": 1.83, "Al179–H243": 1.69}}]}}], "charges_tried_and_not_held": {"r²SCAN": {"0": "an electron lay in the stack's own empty states, wholly or in part"}}, "agreement_of_the_functionals": {"formation_energies_of_one_sign": "2 of 2"}, "run_times": ["r²SCAN relaxation in our DFT code, 30 runs (242 to 243 atoms): 102 to 1,903 s each on 16 vCPUs (AMD EPYC, Intel Xeon, Intel Xeon 6975P-C).", "search of the defect's forms with the learned potential PET-MAD, 2 runs (243 atoms): 403 to 482 s each on 16 vCPUs (AMD EPYC, Intel Xeon).", "r²SCAN single point with a search for lower states in our DFT code, 3 runs (242 to 243 atoms): 150 to 370 s each on 16 vCPUs (AMD EPYC, Intel Xeon).", "r²SCAN rough single points on the proposed forms in our DFT code, 8 runs (243 atoms): 138 to 512 s each on 16 vCPUs (AMD EPYC, Intel Xeon).", "relaxations with a learned potential, and not DFT, 4 runs (243 atoms): 9 to 21 s each on one shared H100.", "HSE06 relaxation in our DFT code, 4 runs (242 to 243 atoms): 231 to 467 s each on 32 vCPUs (AMD EPYC, Intel Xeon).", "HSE06 single point with a search for lower states in our DFT code (242 atoms): 51 s on one H100.", "HSE06 single point with a search for lower states in our DFT code, 2 runs (243 atoms): 955 to 1,283 s each on 32 vCPUs (AMD EPYC).", "HISS single point with a search for lower states in our DFT code, 2 runs (243 atoms): 897 to 901 s each on 32 vCPUs (AMD EPYC).", "HISS single point with a search for lower states in our DFT code (242 atoms): 83 s on one H200.", "TASK single point with a search for lower states in our DFT code, 3 runs (242 to 243 atoms): 160 to 521 s each on 16 vCPUs (AMD EPYC, Intel Xeon, Intel Xeon 6975P-C).", "HSE06 relaxation in our DFT code, 3 runs (484 to 485 atoms): 52 to 58 s each on one H100."]}